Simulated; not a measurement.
{"formula": "BaLa2PdO5", "space_group": "P4/mbm", "property": "refractive index and optical absorption", "method": {"name": "r²SCAN by independent particles, moved to HSE06's gap, without excitons, local fields, phonons or spin–orbit coupling", "program": "dft", "known_error": "In our tests on 54 crystals with direct gaps over 1.2 eV, it missed the refractive index measured below the gap by 3% on average, while Abbe numbers were about a quarter too high, and absorption near the edge was often only half the measured."}, "notes": ["r²SCAN misplaces the f levels of La, so the transitions from or to them are unreliable.", "If this gap lies between the filled and the empty d levels of Pd, excitations within that shell can absorb light far below it.", "The onsets share the error of HSE06's gap. We have no test on such crystals, and in our tests on nine compounds of Pd, Pt or Ir without moments, none an oxide, fluoride or chloride, HSE06 missed the measured gap by 0.3 eV on average, either way.", "Coordinates of k are in the reciprocal axes of the conventional cell.", "The remaining notes are on the crystal's structure and ground state.", "In our tests on compounds of Rh, Ir, Pd, Pt or Au with oxygen or a halogen, the gap in r²SCAN was typically 30 to 50% narrower than HSE06's, which may itself be too wide."], "values": {"refractive_index_at_long_wavelengths": 2.16, "electronic_permittivity": 4.66, "refractive_index_at_589_nm": 2.22, "refractive_index_at_589_nm_by_polarisation": {"across c": 2.2, "along c": 2.25}, "birefringence_at_long_wavelengths": 0.046, "birefringence_at_589_nm": 0.056, "abbe_number": 28, "onset_of_direct_absorption_at_1_per_μm_eV": 4.3, "onset_above_band_gap_eV": 0.03, "onset_of_direct_absorption_at_10_per_μm_eV": 4.46, "direct_absorption_at_589_nm_per_μm": 0, "efficiency_of_an_ideal_solar_cell_0.5_μm_thick_by_direct_absorption_percent": 0.0}, "structure": {"cell": {"a": 6.887, "c": 5.939}, "sites": [["Ba", "2a", 0, 0, 0], ["La", "4h", 0.1747, 0.6747, 0.5], ["Pd", "2d", 0, 0.5, 0], ["O", "2b", 0, 0, 0.5], ["O", "8k", 0.3582, 0.8582, 0.2448]], "relaxed_in": "r²SCAN", "starting_structure": "a calculated one from the Open Quantum Materials Database"}, "ground_state": {"method": "r²SCAN", "program": "dft", "energy_above_hull_meV_per_atom": 0, "magnetic_order": "none"}, "notes_on_the_results": {"notes": ["Every transition is moved up by 1.48 eV, which makes the least direct gap 4.30 eV, as in HSE06. The band gap in HSE06 is 4.27 eV, and without phonons nothing is absorbed between the two.", "The transition across r²SCAN's least direct gap, at a point near k = (0.27, 0.26, 0.5), is weak: its Kane energy 2|p|²/m is 0.19 eV, as a mean over polarisations (0.00 across c and 0.56 along c). The first transition at that point whose mean Kane energy is 1 eV or more lies 2.07 eV higher.", "Some polarisation reaches 1 per μm at 4.30 eV, and at 4.39 eV all of them do, a spread of 0.09 eV. By axis, it is first reached at 4.39 eV across c and 4.30 eV along c.", "Up to 11 eV, the mean ε₂, smoothed, has peaks of 1.7 at 4.6 eV, 6.0 at 6.2 eV, 6.2 at 7.4 eV and 5.6 at 9.5 eV."]}, "run_times": {"this_property": ["HSE06 single point with band energies (18 atoms, 36 k-points, bands at 4 k-points): 68 s on 16 vCPUs (AMD EPYC).", "r²SCAN single point with independent-particle optics, 2 runs (18 atoms, 54 k-points): 12 s (1 k-point for the optics, 98 empty bands) and 4.0 min (127 empty bands) on 4 vCPUs (AMD EPYC).", "Together these used 35 vCPU-minutes."]}}